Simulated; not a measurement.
{"formula": "MgCr2(PO4)2", "space_group": "P-1", "property": "Bader charges", "method": {"name": "r²SCAN+U (U = 1 eV on Cr), with Bader's analysis of the density", "program": "our DFT code", "known_error": "In our tests on over 100 crystals, our DFT code's and VASP's mean charges of an element differed by 0.01 e in the median, and by about 0.3 e at most, in perchlorates, where our DFT code's match a calculation with all the electrons."}, "notes": ["Sites are numbered by element in the order of the structure's list, and are given only where an element's atoms differ by 0.05 e or more.", "A Bader charge is not an oxidation state: in a salt it's usually smaller, and in an alloy it also counts how the atoms share the space.", "Our own script averages the atoms' charges, and gives any maximum of the density on a bond between two like atoms of a non-metal or metalloid to those atoms.", "The remaining notes are on the crystal's structure and ground state.", "In our tests on oxides, the gap in r²SCAN with a U missed measured ones by 0.5 eV on average, and was about as often too wide as too narrow.", "r²SCAN+U can choose the wrong magnetic order, or give one to a crystal that really has none.", "With a U, an order of the d orbitals can distort a crystal far more than it really does."], "structure": {"cell": {"a": 5.015, "b": 9.02, "c": 13.887, "alpha": 91.07, "beta": 97.38, "gamma": 104.66}, "sites": [["Mg", "2i", 0.163, 0.3273, 0.1209], ["Mg", "2i", 0.2533, 0.8354, 0.6168], ["Cr", "1a", 0, 0, 0], ["Cr", "1g", 0, 0.5, 0.5], ["Cr", "2i", 0.3576, 0.7292, 0.2328], ["Cr", "2i", 0.3662, 0.7339, 0.0289], ["Cr", "2i", 0.3957, 0.2311, 0.5348], ["P", "2i", 0.1333, 0.9284, 0.3886], ["P", "2i", 0.2345, 0.4284, 0.8844], ["P", "2i", 0.377, 0.4267, 0.356], ["P", "2i", 0.4218, 0.9296, 0.8556], ["O", "2i", 0.0641, 0.3845, 0.7872], ["O", "2i", 0.1057, 0.368, 0.4018], ["O", "2i", 0.1565, 0.3203, 0.9675], ["O", "2i", 0.1637, 0.8104, 0.4655], ["O", "2i", 0.1693, 0.0559, 0.6148], ["O", "2i", 0.2102, 0.8842, 0.2924], ["O", "2i", 0.2119, 0.5907, 0.9142], ["O", "2i", 0.2183, 0.8771, 0.935], ["O", "2i", 0.2839, 0.8523, 0.7601], ["O", "2i", 0.3113, 0.1181, 0.1033], ["O", "2i", 0.3366, 0.0876, 0.4191], ["O", "2i", 0.3431, 0.3524, 0.2565], ["O", "2i", 0.3934, 0.6171, 0.5698], ["O", "2i", 0.4498, 0.5702, 0.1228], ["O", "2i", 0.456, 0.6043, 0.3558], ["O", "2i", 0.4774, 0.1064, 0.8606]], "relaxed_in": "r²SCAN+U (U = 1 eV on Cr)", "starting_structure": "a calculated one from the Materials Project"}, "values": {"mean_charges_e": {"Mg": 1.79, "Cr": 1.51, "P": 3.88, "O": -1.57}, "charges_of_unlike_sites_e": {"Cr1": 1.51, "Cr2": 1.51, "Cr3": 1.54, "Cr4": 1.49, "Cr5": 1.52, "O1": -1.55, "O2": -1.57, "O3": -1.62, "O4": -1.62, "O5": -1.58, "O6": -1.53, "O7": -1.58, "O8": -1.54, "O9": -1.59, "O10": -1.57, "O11": -1.57, "O12": -1.6, "O13": -1.55, "O14": -1.56, "O15": -1.56, "O16": -1.55}, "mean_basin_volumes_Å3": {"Mg": 5.2, "Cr": 11.2, "P": 2.8, "O": 14.7}}, "ground_state": {"method": "r²SCAN+U", "program": "our DFT code", "energy_above_hull_meV_per_atom": 81, "magnetic_order": "antiferromagnetic"}, "notes_on_the_results": {"notes": ["The remaining notes are on the crystal's structure and ground state.", "The crystal's relaxation began in space group C2/c with 52 atoms in the primitive cell, and didn't keep that symmetry."]}, "run_times": {"this_property": ["Our DFT code, r²SCAN+U single point with Bader charges (104 atoms, 40 k-points, spin-polarised): 6.5 min on 32 vCPUs (Intel Xeon)."]}}